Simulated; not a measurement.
{"formula": "C12H14CdCl4N2", "space_group": "P2_1/c", "property": "refractive index and optical absorption", "method": {"name": "r²SCAN+rVV10 by independent particles, moved to HSE06's gap, without excitons, local fields, phonons or spin–orbit coupling", "program": "dft", "known_error": "In our tests on 54 crystals with direct gaps over 1.2 eV, it missed the refractive index measured below the gap by 3% on average, while Abbe numbers were about a quarter too high, and absorption near the edge was often only half the measured."}, "notes": ["Local fields would lower the index and the absorption most for light polarised perpendicular to its layers. In our tests on four layered semiconductors, that index less the one within the layers was 0.2 to 0.6 too high, so a large birefringence may be half the real one, and a small one many times too small or of the wrong sign.", "The onsets rest on HSE06's gap, which is too narrow in such halides, and leave out excitons, which lower a real edge and so take back part of that error. In our tests on five, that gap lay from 1.5 eV under the measured edge of absorption to 0.3 above it.", "Coordinates of k are in the reciprocal axes of the conventional cell.", "The remaining notes are on the crystal's structure and ground state.", "The gap in r²SCAN+rVV10 is typically 20 to 30% too narrow, by our tests."], "values": {"refractive_index_at_long_wavelengths": 1.8, "electronic_permittivity": 3.26, "refractive_index_at_589_nm": 1.86, "refractive_index_at_589_nm_by_polarisation": {"along b": 1.75, "nearly perpendicular to the ab plane": 1.78, "at 10° from a": 2.03}, "birefringence_at_long_wavelengths": 0.221, "birefringence_at_589_nm": 0.273, "abbe_number": 20, "onset_of_direct_absorption_at_1_per_μm_eV": 4.33, "onset_above_band_gap_eV": 0.0, "onset_of_direct_absorption_at_10_per_μm_eV": 4.33, "direct_absorption_at_589_nm_per_μm": 0, "efficiency_of_an_ideal_solar_cell_0.5_μm_thick_by_direct_absorption_percent": 0.0}, "structure": {"cell": {"a": 14.741, "b": 7.178, "c": 7.238, "beta": 98.87}, "sites": [["N", "4e", 0.1739, 0.0249, 0.6067], ["H", "4e", 0.1302, 0.5639, 0.0223], ["H", "4e", 0.1533, 0.1611, 0.5726], ["H", "4e", 0.1651, 0.4915, 0.246], ["H", "4e", 0.2426, 0.6938, 0.8627], ["H", "4e", 0.315, 0.2047, 0.8007], ["H", "4e", 0.4012, 0.7035, 0.8057], ["H", "4e", 0.4743, 0.1978, 0.7472], ["Cd", "2a", 0, 0, 0], ["C", "4e", 0.2698, 0.0061, 0.5837], ["C", "4e", 0.2942, 0.61, 0.947], ["C", "4e", 0.3349, 0.1149, 0.6933], ["C", "4e", 0.3847, 0.6133, 0.9157], ["C", "4e", 0.4251, 0.1103, 0.661], ["C", "4e", 0.452, 0.501, 0.0193], ["Cl", "4e", 0.0245, 0.6923, 0.8159], ["Cl", "4e", 0.1749, 0.0457, 0.039]], "relaxed_in": "r²SCAN+rVV10", "starting_structure": "a measured one from the Crystallography Open Database"}, "ground_state": {"method": "r²SCAN+rVV10", "program": "dft", "energy_above_hull_meV_per_atom": 135, "magnetic_order": "none"}, "notes_on_the_results": {"notes": ["Every transition is moved up by 0.71 eV, which makes the least direct gap 4.33 eV, as in HSE06. That is also its band gap.", "The transition across r²SCAN+rVV10's least direct gap, at the zone-boundary point k = (0.5, 0.5, −0.5), is allowed: its Kane energy 2|p|²/m is 1.75 eV, as a mean over polarisations. Several states lie at each end, and the Kane energy is summed over those at one end.", "Some polarisation reaches 1 per μm at 4.33 eV, and at 4.74 eV all of them do, a spread of 0.41 eV. The first polarisation lies at 14° from a and the last along b, 90° apart.", "Up to 11 eV, the mean ε₂, smoothed by 0.1 eV, has peaks of 5.6 at 4.5 eV, 1.6 at 5.1 eV, 4.4 at 5.7 eV and 2.6 at 6.9 eV."]}, "run_times": {"this_property": ["HSE06 single point with band energies (66 atoms, 8 k-points, bands at 4 k-points): 32 s on 32 vCPUs (AMD EPYC).", "r²SCAN+rVV10 single point with independent-particle optics (66 atoms, 24 k-points, 293 bands, k·p interpolation between the k-points): 53 s on 16 vCPUs (AMD EPYC).", "r²SCAN+rVV10 single point with independent-particle optics (66 atoms, 24 k-points, 1 k-point for the optics, 105 empty bands): 29 s on 16 vCPUs (AMD EPYC).", "Together these used 39 vCPU-minutes."]}}